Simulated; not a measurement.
{"molecule": "MgCl(OtBu)", "what": "The cross section and rate for the ionisation of (tert-butoxo)chloromagnesium by electrons, with its polarisability, in the gas", "formula": "C4H9ClMgO", "ligands": {"OtBu": "tert-butoxo"}, "about": "Each species is calculated as one molecule in vacuum, in its lowest form found. Molecules are chosen to fill series, and some have never been made.", "series": ["The ions of MCl(OtBu), in the gas", "The ions of Mg(OtBu)X, in the gas", "The ions of MgClX, in the gas"], "method": {"structure": "The lowest form found of the neutral, a singlet, from starts that the learned potential OrbMol-v2 proposed. It was relaxed in ωB97X-D3(BJ), in PySCF.", "cross_section": "The binary-encounter-Bethe (BEB) model of Kim and Rudd (Phys. Rev. A 50, 3954), a formula with no fitted constant, on the binding and kinetic energies of Hartree–Fock orbitals from PySCF 2.15.1. Those are in def2-TZVP. The level with the largest share (98%) of the orbital that ωB97X-D3(BJ)'s ion lacks is moved to ωB97M-V's vertical ionisation energy, as is any that lies above that, and the others keep Hartree–Fock's energies, which are often too deep. The rates depend strongly on those levels, so they're rougher than the peak. It's the total over all the ions that a collision gives, but leaves out excitation followed by autoionisation. Orbitals of like energies are listed together. Atoms beyond Ne have that basis uncontracted, and SBKJC core potentials, after Huo and Kim (Chem. Phys. Lett. 319, 576). Ionisation from those cores is left out.", "on_G₀W₀'s_levels": "The same sum, on ωB97X-D3(BJ)'s orbitals in that basis, with their binding energies from PySCF's G₀W₀ (density-fitted, by analytic continuation), and with no level moved. Each estimates a band of the photoelectron spectrum, without spin–orbit coupling, though beyond about 20 eV a real band often breaks up into satellites. Levels that DFT puts deeper than 40 eV only keep DFT's energies, and are marked so. A level's make-up is Löwdin's, in the free atoms' orbitals.", "dipole_and_polarisability": "ωB97M-V without its VV10 term, in PySCF, with all electrons in x2c-TZVPPall and diffuse functions. The polarisability is the electronic part alone, from the dipole in small static fields."}, "checks_against_measurements": ["On 13 measured peak cross sections of main-group molecules (etchants, CO2 and halides of Si, Ga, Ge and Sn), BEB on Hartree–Fock's levels is off by a mean of 1.54 Å² (20.6%), and it misses the limits that were set beforehand (20% in values, 50% in their differences, and 85% of those with the right sign). Its mean signed error is -9.8%, and its largest is 3.71 Å². Its differences between related molecules are 38% off, and 10 of the 11 that are clearly not zero have the right sign. On those 13, BEB on G₀W₀'s levels is off by 22.7%, and misses the limits too. On 7 more (alcohols, oxides of nitrogen and C2H2), which are too few to judge, the two are off by 12.5% and 20.6%, or 16.1% and 19.5% with a rough value for SiMe4.", "The rates, and the cross sections away from the peak, aren't checked.", "On 240 measured photoelectron bands up to 20 eV, of 50 small closed-shell molecules with no metal (matched in order), G₀W₀ is off by a mean of 0.24 eV (1.6%) and at most 1.0 eV, which passes the limit of 3% that was set beforehand. On 58 measured first bands of closed shells, many with heavy atoms, G₀W₀ is off by a mean of 0.15 eV (1.3%) and at most 0.5 eV, which passes the limit of 3% that was set beforehand. Radicals' aren't checked.", "On 16 measured polarisabilities (of hydrides, halides, three metallocenes and OsO4), ωB97M-V is off by a mean of 0.31 Å³ (3.6%), which passes the limit of 6% that was set beforehand, as do its trends. It had no case like this one, so this counts as unchecked."], "vertical_ionisation_energy_eV": {"ωB97M-V": 9.53, "PBE0-D3(BJ)": 9.32, "r²SCAN-D4": 9.12, "B2GP-PLYP-D3(BJ)": 9.66, "CCSD(T)": 9.72}, "Hartree–Fock_orbitals_[binding_eV,kinetic_eV,electrons]": [[11.1, 50.6, 4, "moved to the ionisation energy"], [12.0, 21.7, 4], [13.1, 22.5, 2], [13.3, 36.1, 4], [13.8, 28.3, 2], [14.1, 37.5, 2], [14.8, 28.5, 4], [16.5, 29.8, 4], [17.0, 33.8, 2], [20.3, 42.7, 2], [25.2, 34.8, 4], [28.2, 24.8, 2], [28.3, 31.3, 2], [35.2, 66.8, 2], [305.4, 435.9, 8], [557.8, 794.4, 2]], "BEB_cross_section_Å²": {"10 eV": 0.0996, "12 eV": 0.554, "15 eV": 2.32, "20 eV": 6.44, "30 eV": 12.2, "50 eV": 17.0, "70 eV": 18.0, "100 eV": 17.5, "200 eV": 13.8, "500 eV": 8.05, "1000 eV": 4.87}, "its_peak": {"eV": 74, "Å²": 18.0}, "BEB_rate_coefficient_for_Maxwellian_electrons_m³_per_s": {"kT = 2 eV": {"value": 3.9e-16, "with_the_methods'_highest_and_lowest_ionisation_energies": [3.6e-16, 4.6e-16]}, "kT = 3 eV": {"value": 3.3e-15, "with_the_methods'_highest_and_lowest_ionisation_energies": [3.2e-15, 3.7e-15]}, "kT = 5 eV": {"value": 2.3e-14, "with_the_methods'_highest_and_lowest_ionisation_energies": [2.2e-14, 2.4e-14]}, "kT = 10 eV": {"value": 1.2e-13, "with_the_methods'_highest_and_lowest_ionisation_energies": [1.2e-13, 1.3e-13]}}, "on_G₀W₀'s_levels": {"G₀W₀_levels_[binding_eV,kinetic_eV,electrons,make-up]": [[9.9, 54.1, 4, "67% O 2p, 23% C 2p"], [11.6, 21.8, 4, "99% Cl 3p"], [12.4, 35.7, 4, "56% C 2p, 28% H 1s"], [12.6, 23.7, 2, "86% Cl 3p"], [13.1, 29.0, 2, "57% C 2p, 42% H 1s"], [13.3, 37.8, 2, "41% C 2p, 24% O 2p"], [13.9, 28.4, 4, "57% C 2p, 33% H 1s"], [15.3, 29.1, 4, "64% C 2p, 23% H 1s"], [15.8, 34.3, 2, "51% C 2p, 20% O 2p"], [18.3, 44.3, 2, "23% C 2p, 23% O 2p"], [22.3, 35.6, 4, "47% C 2s, 32% H 1s"], [24.1, 15.4, 2, "92% Cl 3s"], [24.5, 43.1, 2, "47% C 2s"], [29.7, 65.9, 2, "60% O 2s, 20% C 2s"], [279.5, 435.5, 8, "99% C 1s", "DFT's"], [521.5, 793.8, 2, "100% O 1s", "DFT's"]], "BEB_cross_section_Å²": {"10 eV": 0.0227, "12 eV": 0.512, "15 eV": 2.75, "20 eV": 7.37, "30 eV": 13.7, "50 eV": 18.7, "70 eV": 19.6, "100 eV": 18.9, "200 eV": 14.8, "500 eV": 8.61, "1000 eV": 5.2}, "its_peak": {"eV": 72, "Å²": 19.6}, "BEB_rate_coefficient_for_Maxwellian_electrons_m³_per_s": {"kT = 2 eV": 4.1e-16, "kT = 3 eV": 3.7e-15, "kT = 5 eV": 2.6e-14, "kT = 10 eV": 1.4e-13}, "agreement": "Its first level, at 9.88 eV, is 4% above ωB97M-V's vertical ionisation energy without its spin–orbit shift. Its peak is 9% above that on Hartree–Fock's levels, and its rate at kT = 3 eV is 11% above theirs."}, "in_ωB97M-V": {"dipole_moment_D": 1.81, "mean_polarisability_Å³": 13.4}, "atoms_in_ωB97X-D3(BJ)_Å": "Mg 0.000 0.000 0.000; Cl -1.438 1.156 -1.155; C 3.430 -0.970 1.664; C 2.072 -1.683 1.681; C 1.558 -1.802 3.121; C 2.202 -3.077 1.052; O 1.155 -0.932 0.933; H 4.187 -1.525 2.241; H 3.333 0.038 2.098; H 3.791 -0.868 0.628; H 0.574 -2.297 3.133; H 1.447 -0.800 3.567; H 2.248 -2.386 3.751; H 1.223 -3.582 1.048; H 2.915 -3.707 1.608; H 2.553 -2.991 0.012", "run_times": ["ωB97X-D3(BJ) relaxations of a neutral species, with its vibrations, and its single points in four functionals and with spin–orbit coupling, and its ions at that structure, its Hartree–Fock orbitals and its dipole in small fields, in PySCF (16 atoms): 493 s on 8 vCPUs (Intel Xeon).", "ωB97X-D3(BJ) single points of a neutral and its cation, with the neutral's Hartree–Fock orbitals and G0W0 levels, in PySCF (16 atoms): 106 s on 8 vCPUs (AMD EPYC)."]}